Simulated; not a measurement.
{"series": "Wet etching of TiF₃–NHTi(OH)₃, with 3 further water molecules", "what_changes": "the etchant", "about": "These values are gathered from the members' own records, and the series may have further members that aren't given here. A pair of members is compared in the methods that have both. The methods disagree on it if two put it in opposite orders, each by more than any stated margin, and it's otherwise too close to tell if one is within that margin. Signs are counted likewise. A percentage is null where the mean size is within the margin. Agreement between methods doesn't show that they're right.", "quantities": [{"quantity": "the free-energy barrier at 25 °C, in kJ/mol, as the largest rise from the separate reactants, their complex or an intermediate", "methods_and_checks": ["Each cluster is a free molecule, whose name gives the bond that breaks after a dash, or as atoms 1 and 2 of its SMILES, and one step's rate isn't a film's etch rate. The functionals' values are def2-TZVPD single points by PySCF 2.15.1, in SMD water unless another continuum is named, on B3LYP-D4's structures, which a learned potential proposed, and with B3LYP-D4's vibrations. Any CCSD(T) is Psi4 1.11's DLPNO, with MP2's correction to the basis limit and ωB97M-V's solvation. The separate reactants are the cluster alone, and the etchant with its waters, each at 1 mol/L but for water, which is pure. Every method's barrier is along the path whose top is the lowest found by ωB97M-V, though it may start from a minimum beside that path, and every method's highest free energy is on that same path, which needn't be the lowest by the other methods. These calculations missed their check against measurements. ωB97M-V's barriers are 13 kJ/mol (17%) off on average for molecules in water, and order 49 of 53 clearly different pairs rightly, but its differences are about as far off as the measured ones are large. Against films' etch rates it's 27 kJ/mol (30%) off for Si, Ge and their compounds, and 44 (54%) too low for metals' oxides. It orders only 24 of 35 clear pairs of films rightly, and wrongly makes nitride faster than silica in dilute HF, and Ge slower than Si in H₂O₂.", "A metal starts with at most four neighbours here, fewer than it has in many solids, and so may react far more easily than its film. Its levels include its uptake of water, which is taken to be fast, so they aren't like for like with a nonmetal's. It can take up only the case's own few waters, which it shares with any second metal, so it may still have too few.", {"for": ["OH⁻", "H₃O⁺ (hydrolysis)"], "about": "Water's own path also runs in such a bath, so a barrier above water's doesn't mean that this etchant slows the step."}, {"for": ["HF with H₃O⁺", "HCl"], "about": "The etchant's parts start together, and the cost of bringing them together from a dilute bath is left out."}], "members": [{"member": "water", "note": "Hydrolysis.", "ωB97M-V": 30.3, "PBE0-D3(BJ)": 34.2, "r²SCAN-D4": 30.0, "LC-ωPBE-D3(BJ)": 32.9, "ωB97M-V in C-PCM": 31.2}, {"member": "OH⁻", "note": "Hydrolysis. Its record lists a doubt.", "ωB97M-V": 26.7, "PBE0-D3(BJ)": 17.8, "r²SCAN-D4": 23.4, "LC-ωPBE-D3(BJ)": 25.9, "ωB97M-V in C-PCM": 25.5}, {"member": "H₃O⁺ (hydrolysis)", "note": "Hydrolysis.", "ωB97M-V": 40.0, "PBE0-D3(BJ)": 37.3, "r²SCAN-D4": 31.0, "LC-ωPBE-D3(BJ)": 46.6, "ωB97M-V in C-PCM": 41.2}, {"member": "HF", "note": "Binding first.", "ωB97M-V": 34.8, "PBE0-D3(BJ)": 38.3, "r²SCAN-D4": 33.9, "LC-ωPBE-D3(BJ)": 38.2, "ωB97M-V in C-PCM": 31.8}, {"member": "F⁻", "note": "Binding first.", "ωB97M-V": 34.4, "PBE0-D3(BJ)": 22.6, "r²SCAN-D4": 23.8, "LC-ωPBE-D3(BJ)": 35.7, "ωB97M-V in C-PCM": 37.1}, {"member": "HF₂⁻", "note": "Binding first.", "ωB97M-V": 49.2, "PBE0-D3(BJ)": 45.8, "r²SCAN-D4": 39.4, "LC-ωPBE-D3(BJ)": 57.4, "ωB97M-V in C-PCM": 49.2}, {"member": "HF with H₃O⁺", "note": "Binding first. Its zero leaves out the coming together of HF and H₃O⁺ from a dilute bath, whose free energy is +21 kJ/mol by ωB97M-V at 1 mol/L, from three waters round each.", "ωB97M-V": 45.8, "PBE0-D3(BJ)": 37.9, "r²SCAN-D4": 32.5, "LC-ωPBE-D3(BJ)": 49.7, "ωB97M-V in C-PCM": 34.7}, {"member": "H₃PO₄", "note": "Binding first. Its record lists a doubt.", "ωB97M-V": 35.4, "PBE0-D3(BJ)": 37.7, "r²SCAN-D4": 30.9, "LC-ωPBE-D3(BJ)": 45.3, "ωB97M-V in C-PCM": 31.9}, {"member": "HCl", "note": "Binding first. Its zero leaves out the coming together of Cl⁻ and H₃O⁺ from a dilute bath, whose free energy is +22 kJ/mol by ωB97M-V at 1 mol/L, from three waters round each.", "ωB97M-V": 38.0, "PBE0-D3(BJ)": 41.6, "r²SCAN-D4": 36.1, "LC-ωPBE-D3(BJ)": 45.1, "ωB97M-V in C-PCM": 35.6}, {"member": "HO₂⁻, keeping its O–O bond", "note": "Binding first.", "ωB97M-V": 33.8, "PBE0-D3(BJ)": 30.6, "r²SCAN-D4": 28.9, "LC-ωPBE-D3(BJ)": 29.2, "ωB97M-V in C-PCM": 37.0}, {"member": "H₂O₂, keeping its O–O bond", "note": "Binding first.", "ωB97M-V": 31.2, "PBE0-D3(BJ)": 25.3, "r²SCAN-D4": 28.9, "LC-ωPBE-D3(BJ)": 26.2, "ωB97M-V in C-PCM": 31.2}], "agreement": {"margin": 4.0, "all methods": {"on_each_member's_sign": {"agree": 11, "disagree": 0}, "on_each_pair's_order": {"agree": 16, "disagree": 9, "too_close_to_tell": 30}}, "PBE0-D3(BJ) against ωB97M-V": {"on_each_member's_sign": {"agree": 11, "disagree": 0}, "on_each_pair's_order": {"agree": 28, "disagree": 1, "too_close_to_tell": 26}, "mean_difference": -2.77, "mean_absolute_difference_as_percent_of_the_mean_size": 14.3, "mean_absolute_difference_in_changes_between_members_as_percent_of_their_mean_size": 85.5}, "r²SCAN-D4 against ωB97M-V": {"on_each_member's_sign": {"agree": 11, "disagree": 0}, "on_each_pair's_order": {"agree": 20, "disagree": 1, "too_close_to_tell": 34}, "mean_difference": -5.53, "mean_absolute_difference_as_percent_of_the_mean_size": 15.2, "mean_absolute_difference_in_changes_between_members_as_percent_of_their_mean_size": 67.8}, "LC-ωPBE-D3(BJ) against ωB97M-V": {"on_each_member's_sign": {"agree": 11, "disagree": 0}, "on_each_pair's_order": {"agree": 33, "disagree": 0, "too_close_to_tell": 22}, "mean_difference": 2.96, "mean_absolute_difference_as_percent_of_the_mean_size": 13.4, "mean_absolute_difference_in_changes_between_members_as_percent_of_their_mean_size": 76.7}, "ωB97M-V in C-PCM against ωB97M-V": {"on_each_member's_sign": {"agree": 11, "disagree": 0}, "on_each_pair's_order": {"agree": 26, "disagree": 1, "too_close_to_tell": 28}, "mean_difference": -1.2, "mean_absolute_difference_as_percent_of_the_mean_size": 7.3, "mean_absolute_difference_in_changes_between_members_as_percent_of_their_mean_size": 55.5}}}, {"quantity": "the path's highest free energy above the separate reactants at 25 °C, in kJ/mol", "methods_and_checks": ["Each cluster is a free molecule, whose name gives the bond that breaks after a dash, or as atoms 1 and 2 of its SMILES, and one step's rate isn't a film's etch rate. The functionals' values are def2-TZVPD single points by PySCF 2.15.1, in SMD water unless another continuum is named, on B3LYP-D4's structures, which a learned potential proposed, and with B3LYP-D4's vibrations. Any CCSD(T) is Psi4 1.11's DLPNO, with MP2's correction to the basis limit and ωB97M-V's solvation. The separate reactants are the cluster alone, and the etchant with its waters, each at 1 mol/L but for water, which is pure. Every method's barrier is along the path whose top is the lowest found by ωB97M-V, though it may start from a minimum beside that path, and every method's highest free energy is on that same path, which needn't be the lowest by the other methods. These calculations missed their check against measurements. ωB97M-V's barriers are 13 kJ/mol (17%) off on average for molecules in water, and order 49 of 53 clearly different pairs rightly, but its differences are about as far off as the measured ones are large. Against films' etch rates it's 27 kJ/mol (30%) off for Si, Ge and their compounds, and 44 (54%) too low for metals' oxides. It orders only 24 of 35 clear pairs of films rightly, and wrongly makes nitride faster than silica in dilute HF, and Ge slower than Si in H₂O₂.", "A metal starts with at most four neighbours here, fewer than it has in many solids, and so may react far more easily than its film. Its levels include its uptake of water, which is taken to be fast, so they aren't like for like with a nonmetal's. It can take up only the case's own few waters, which it shares with any second metal, so it may still have too few.", {"for": ["OH⁻", "H₃O⁺ (hydrolysis)"], "about": "Water's own path also runs in such a bath, so a barrier above water's doesn't mean that this etchant slows the step."}, {"for": ["HF with H₃O⁺", "HCl"], "about": "The etchant's parts start together, and the cost of bringing them together from a dilute bath is left out."}], "members": [{"member": "water", "ωB97M-V": -56.6, "PBE0-D3(BJ)": -35.3, "r²SCAN-D4": -59.3, "LC-ωPBE-D3(BJ)": -47.1, "ωB97M-V in C-PCM": -62.4}, {"member": "OH⁻", "ωB97M-V": -120.8, "PBE0-D3(BJ)": -102.1, "r²SCAN-D4": -115.7, "LC-ωPBE-D3(BJ)": -112.6, "ωB97M-V in C-PCM": -131.7}, {"member": "H₃O⁺ (hydrolysis)", "ωB97M-V": -47.6, "PBE0-D3(BJ)": -24.1, "r²SCAN-D4": -46.6, "LC-ωPBE-D3(BJ)": -38.3, "ωB97M-V in C-PCM": -55.2}, {"member": "HF", "ωB97M-V": -57.3, "PBE0-D3(BJ)": -34.5, "r²SCAN-D4": -51.9, "LC-ωPBE-D3(BJ)": -54.3, "ωB97M-V in C-PCM": -62.4}, {"member": "F⁻", "ωB97M-V": -42.0, "PBE0-D3(BJ)": -37.2, "r²SCAN-D4": -54.3, "LC-ωPBE-D3(BJ)": -37.9, "ωB97M-V in C-PCM": -53.1}, {"member": "HF₂⁻", "ωB97M-V": -44.4, "PBE0-D3(BJ)": -20.6, "r²SCAN-D4": -48.7, "LC-ωPBE-D3(BJ)": -34.2, "ωB97M-V in C-PCM": -49.1}, {"member": "HF with H₃O⁺", "ωB97M-V": -78.9, "PBE0-D3(BJ)": -50.1, "r²SCAN-D4": -61.9, "LC-ωPBE-D3(BJ)": -74.5, "ωB97M-V in C-PCM": -78.1}, {"member": "H₃PO₄", "ωB97M-V": -58.3, "PBE0-D3(BJ)": -45.0, "r²SCAN-D4": -64.6, "LC-ωPBE-D3(BJ)": -57.3, "ωB97M-V in C-PCM": -64.2}, {"member": "HCl", "ωB97M-V": -58.4, "PBE0-D3(BJ)": -34.9, "r²SCAN-D4": -56.3, "LC-ωPBE-D3(BJ)": -46.4, "ωB97M-V in C-PCM": -69.7}, {"member": "HO₂⁻, keeping its O–O bond", "ωB97M-V": -92.6, "PBE0-D3(BJ)": -82.1, "r²SCAN-D4": -94.6, "LC-ωPBE-D3(BJ)": -91.1, "ωB97M-V in C-PCM": -109.7}, {"member": "H₂O₂, keeping its O–O bond", "ωB97M-V": -51.0, "PBE0-D3(BJ)": -41.8, "r²SCAN-D4": -57.7, "LC-ωPBE-D3(BJ)": -49.4, "ωB97M-V in C-PCM": -56.6}], "agreement": {"margin": 4.0, "all methods": {"on_each_member's_sign": {"agree": 11, "disagree": 0}, "on_each_pair's_order": {"agree": 34, "disagree": 7, "too_close_to_tell": 14}}, "PBE0-D3(BJ) against ωB97M-V": {"on_each_member's_sign": {"agree": 11, "disagree": 0}, "on_each_pair's_order": {"agree": 38, "disagree": 4, "too_close_to_tell": 13}, "mean_difference": 18.2, "mean_absolute_difference_as_percent_of_the_mean_size": 28.3, "mean_absolute_difference_in_changes_between_members_as_percent_of_their_mean_size": 34.7}, "r²SCAN-D4 against ωB97M-V": {"on_each_member's_sign": {"agree": 11, "disagree": 0}, "on_each_pair's_order": {"agree": 36, "disagree": 2, "too_close_to_tell": 17}, "mean_difference": -0.336, "mean_absolute_difference_as_percent_of_the_mean_size": 9.2, "mean_absolute_difference_in_changes_between_members_as_percent_of_their_mean_size": 35.2}, "LC-ωPBE-D3(BJ) against ωB97M-V": {"on_each_member's_sign": {"agree": 11, "disagree": 0}, "on_each_pair's_order": {"agree": 43, "disagree": 0, "too_close_to_tell": 12}, "mean_difference": 5.89, "mean_absolute_difference_as_percent_of_the_mean_size": 9.2, "mean_absolute_difference_in_changes_between_members_as_percent_of_their_mean_size": 18.7}, "ωB97M-V in C-PCM against ωB97M-V": {"on_each_member's_sign": {"agree": 11, "disagree": 0}, "on_each_pair's_order": {"agree": 44, "disagree": 0, "too_close_to_tell": 11}, "mean_difference": -7.66, "mean_absolute_difference_as_percent_of_the_mean_size": 12.1, "mean_absolute_difference_in_changes_between_members_as_percent_of_their_mean_size": 21.0}}}, {"quantity": "the free energy of the whole reaction with the neutral reagent, between separate molecules with no explicit water at 25 °C, in kJ/mol", "methods_and_checks": ["Each cluster is a free molecule, whose name gives the bond that breaks after a dash, or as atoms 1 and 2 of its SMILES, and one step's rate isn't a film's etch rate. The functionals' values are def2-TZVPD single points by PySCF 2.15.1, in SMD water unless another continuum is named, on B3LYP-D4's structures, which a learned potential proposed, and with B3LYP-D4's vibrations. Any CCSD(T) is Psi4 1.11's DLPNO, with MP2's correction to the basis limit and ωB97M-V's solvation. The separate reactants are the cluster alone, and the etchant with its waters, each at 1 mol/L but for water, which is pure.", "Against eight measured equilibria, ωB97M-V's net reactions are 28 kJ/mol (109%) too favourable for the four in which HF replaces a borate's OH, and 6 (47%) off on average for the rest.", {"for": ["HF"], "about": "Against the NBS tables (Wagman et al., J. Phys. Chem. Ref. Data 11, Suppl. 2, 1982), ωB97M-V in SMD hydrates a lone HF 14 kJ/mol (43%) too weakly, and a water 4 kJ/mol (16%) too strongly, which by itself makes the side with HF too high."}], "members": [{"member": "water", "note": "The form of [NH2][Ti]([OH])([OH])[OH] that is used has NH₃(Ti) and O(Ti) in place of the named form's NH₂(Ti) and OH(Ti), since none was found that is clearly lower by ωB97M-V.", "ωB97M-V": -84.0, "PBE0-D3(BJ)": -79.9, "r²SCAN-D4": -84.1, "LC-ωPBE-D3(BJ)": -92.1, "CCSD(T)": -102.0, "ωB97M-V in C-PCM": -77.6}, {"member": "HF", "note": "The form of [NH2][Ti]([OH])([OH])[OH] that is used has NH₃(Ti) and O(Ti) in place of the named form's NH₂(Ti) and OH(Ti), since none was found that is clearly lower by ωB97M-V.", "ωB97M-V": -110.4, "PBE0-D3(BJ)": -105.6, "r²SCAN-D4": -114.2, "LC-ωPBE-D3(BJ)": -122.1, "CCSD(T)": -123.9, "ωB97M-V in C-PCM": -97.8}, {"member": "H₃PO₄", "note": "The form of [NH2][Ti]([OH])([OH])[OH] that is used has NH₃(Ti) and O(Ti) in place of the named form's NH₂(Ti) and OH(Ti), since none was found that is clearly lower by ωB97M-V.", "ωB97M-V": -72.9, "PBE0-D3(BJ)": -71.9, "r²SCAN-D4": -74.3, "LC-ωPBE-D3(BJ)": -84.4, "CCSD(T)": -92.8, "ωB97M-V in C-PCM": -61.2}, {"member": "HCl", "note": "The form of [NH2][Ti]([OH])([OH])[OH] that is used has NH₃(Ti) and O(Ti) in place of the named form's NH₂(Ti) and OH(Ti), since none was found that is clearly lower by ωB97M-V.", "ωB97M-V": -82.1, "PBE0-D3(BJ)": -83.8, "r²SCAN-D4": -88.6, "LC-ωPBE-D3(BJ)": -87.3, "CCSD(T)": -105.4, "ωB97M-V in C-PCM": -72.1}, {"member": "H₂O₂, keeping its O–O bond", "note": "The form of [NH2][Ti]([OH])([OH])[OH] that is used has NH₃(Ti) and O(Ti) in place of the named form's NH₂(Ti) and OH(Ti), since none was found that is clearly lower by ωB97M-V.", "ωB97M-V": -83.3, "PBE0-D3(BJ)": -79.0, "r²SCAN-D4": -94.0, "LC-ωPBE-D3(BJ)": -88.1, "CCSD(T)": -105.6, "ωB97M-V in C-PCM": -76.9}], "agreement": {"margin": 4.0, "all methods": {"on_each_member's_sign": {"agree": 5, "disagree": 0}, "on_each_pair's_order": {"agree": 5, "disagree": 2, "too_close_to_tell": 3}}, "PBE0-D3(BJ) against ωB97M-V": {"on_each_member's_sign": {"agree": 5, "disagree": 0}, "on_each_pair's_order": {"agree": 7, "disagree": 0, "too_close_to_tell": 3}, "mean_difference": 2.5, "mean_absolute_difference_as_percent_of_the_mean_size": 3.7, "mean_absolute_difference_in_changes_between_members_as_percent_of_their_mean_size": 21.2}, "r²SCAN-D4 against ωB97M-V": {"on_each_member's_sign": {"agree": 5, "disagree": 0}, "on_each_pair's_order": {"agree": 7, "disagree": 0, "too_close_to_tell": 3}, "mean_difference": -4.5, "mean_absolute_difference_as_percent_of_the_mean_size": 5.2, "mean_absolute_difference_in_changes_between_members_as_percent_of_their_mean_size": 34.2}, "LC-ωPBE-D3(BJ) against ωB97M-V": {"on_each_member's_sign": {"agree": 5, "disagree": 0}, "on_each_pair's_order": {"agree": 5, "disagree": 0, "too_close_to_tell": 5}, "mean_difference": -8.26, "mean_absolute_difference_as_percent_of_the_mean_size": 9.5, "mean_absolute_difference_in_changes_between_members_as_percent_of_their_mean_size": 26.1}, "CCSD(T) against ωB97M-V": {"on_each_member's_sign": {"agree": 5, "disagree": 0}, "on_each_pair's_order": {"agree": 7, "disagree": 0, "too_close_to_tell": 3}, "mean_difference": -19.4, "mean_absolute_difference_as_percent_of_the_mean_size": 22.4, "mean_absolute_difference_in_changes_between_members_as_percent_of_their_mean_size": 31.1}, "ωB97M-V in C-PCM against ωB97M-V": {"on_each_member's_sign": {"agree": 5, "disagree": 0}, "on_each_pair's_order": {"agree": 7, "disagree": 0, "too_close_to_tell": 3}, "mean_difference": 9.42, "mean_absolute_difference_as_percent_of_the_mean_size": 10.9, "mean_absolute_difference_in_changes_between_members_as_percent_of_their_mean_size": 23.0}}}]}